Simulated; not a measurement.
{"formula": "ZnNi4O5", "space_group": "Immm", "property": "effective masses", "method": {"name": "r²SCAN+U without spin–orbit coupling or phonons, as the bare bands' conductivity masses, averaged over each edge's carriers at 300 K", "program": "The DFT code and BoltzTraP2 26.3.1", "known_error": "We have no test on magnets, whose masses depend strongly on the functional and the U."}, "notes": ["A carrier's mass is the harmonic mean over directions.", "The distance to the next band is the least at one k-point, among the states within 0.1 eV of the edge.", "The masses are averaged over magnetic domains.", "The moments are held in their order, which a real crystal may have lost at 300 K. Another order, even of nearly the same energy, can halve or double a heavy mass.", "These masses can depend strongly on the U, and with the same U two codes differed by a quarter in one of our tests. Real carriers in such a crystal may hop as small polarons, which are left out.", "The remaining notes are on the crystal's structure and ground state.", "In our tests on oxides of divalent Mn or Ni, the gap in r²SCAN with a U was mostly too narrow, by up to 1.8 eV.", "r²SCAN+U can choose the wrong magnetic order, or give one to a crystal that really has none."], "structure": {"cell": {"a": 2.974, "b": 4.195, "c": 14.848}, "sites": [["Zn", "2a", 0, 0, 0], ["Ni", "4i", 0, 0, 0.2008], ["Ni", "4i", 0, 0, 0.3994], ["O", "2d", 0.5, 0, 0.5], ["O", "4j", 0.5, 0, 0.102], ["O", "4j", 0.5, 0, 0.3003]], "relaxed_in": "r²SCAN+U (U = 2.4 eV on Ni)", "starting_structure": "a calculated one from the Materials Project"}, "values": {"electron_mass_mₑ": 0.31, "electron_masses_by_direction_mₑ": {"along a": 0.3, "along c": 0.31, "along b": 0.31}, "electron_density_of_states_mass_mₑ": 0.3, "effective_density_of_conduction_states_at_300_K_per_cm3": 4.1e+18, "distance_to_the_next_conduction_band_of_its_spin_eV": 0.32, "hole_mass_mₑ": 1.6, "hole_masses_by_direction_mₑ": {"along a": 0.62, "along c": 3.5, "along b": 37}, "hole_density_of_states_mass_mₑ": 3.7, "effective_density_of_valence_states_at_300_K_per_cm3": 1.8e+20, "distance_to_the_next_valence_band_of_its_spin_eV": 0.24}, "ground_state": {"method": "r²SCAN+U", "program": "dft", "energy_above_hull_meV_per_atom": 24, "magnetic_order": "antiferromagnetic"}, "notes_on_the_results": {"notes": ["The magnetic cell is twice as large as the crystal's primitive cell. That folds the bands, so the next band can be the same one, brought from another wavevector."]}, "run_times": {"this_property": ["r²SCAN+U single point with band energies, 6 runs (20 atoms, 240 k-points, spin-polarised): from 21 s (bands at 1 k-point) to 52 s (bands at 289 k-points) on 16 vCPUs (AMD EPYC), summing to 3.6 min.", "BoltzTraP2, band interpolation and Boltzmann transport (20 atoms, 10 bands, 601 irreducible k-points): 9 s on 4 vCPUs (AMD EPYC).", "Together these used 58 vCPU-minutes."]}}